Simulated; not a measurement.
{"formula": "FeCoRh4Ga2", "space_group": "P4/mmm", "property": "magnetic moments under pressure", "method": {"name": "r²SCAN, from cells of slightly less and more volume with the shape and atoms relaxed, at 0 K", "program": "dft", "known_error": "In our tests of r²SCAN on three strongly magnetic metals, the net moment's fall with pressure was within 12% of the measured one in two of them, but three times too small in YFe₂, and in 29 crystals whose d ln m/d ln V was 1 or more, another meta-GGA found no magnetic order in half, and typically differed by a factor of two in the rest."}, "notes": ["The remaining notes are on the crystal's structure and ground state.", "r²SCAN can give a metal moments that are too large, or that the real one lacks, and can choose the wrong order."], "values": {"log_moment_slope_with_log_volume": 0.25, "hydrostatic_bulk_modulus_GPa": 218}, "structure": {"cell": {"a": 4.216, "c": 5.958}, "sites": [["Fe", "1a", 0, 0, 0], ["Co", "1d", 0.5, 0.5, 0.5], ["Rh", "4i", 0, 0.5, 0.2486], ["Ga", "1b", 0, 0, 0.5], ["Ga", "1c", 0.5, 0.5, 0]], "relaxed_in": "r²SCAN", "starting_structure": "a calculated one from the Open Quantum Materials Database"}, "ground_state": {"method": "r²SCAN", "program": "dft", "energy_above_hull_meV_per_atom": 0, "magnetic_order": "ferromagnetic"}, "notes_on_the_results": {"notes": ["With 2% less and more volume (steps of 0.02 in ln V), and the shape and atoms relaxed, in the same magnetic order, the pressure changes by +4.58 and −4.15 GPa, which is a bulk modulus of 218 GPa. Each 1% of volume changes a by 0.33% and c by 0.34%.", "The integral of the spin density's size, which is 1.00 μB per atom, changes by −0.50% when squeezed and by +0.50% when stretched, so d ln m/d ln V is 0.25. The net moment changes by −0.007 and +0.007 μB per formula unit."]}, "run_times": {"this_property": ["r²SCAN relaxation in a fixed cell, 5 runs (8 atoms, 810 k-points, spin-polarised): from 12 s to 26 s (both of those: 3 steps) on 16 vCPUs (Intel Xeon), summing to 1.7 min."]}}